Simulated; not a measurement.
{"material": "amorphous Ti₅₈Hf₃₇Ge₅ oxide", "nominal_atomic_percent": {"Ge": 1.67, "Hf": 12.33, "O": 66.67, "Ti": 19.33}, "how_its_cells_were_made": "The learned potential PET-MAD-S 1.6 cooled 6 melts of about 100 atoms (starting temperature 3600 to 4200 K) at 79 to 91 K/ps, with its pressure corrected to DFT's, to 45% of their starting temperature, and then to 300 K in a few ps. VASP, in r²SCAN+rVV10 without spin, then relaxed each glass's atoms and volume at 0 K. Springs kept the hot anions from pairing. So fast a quench leaves more disorder than a real glass has, and the composition may really crystallise or unmix.", "cells": 6, "density": {"method": "The volume that VASP's r²SCAN+rVV10 gave after the learned potential's quench.", "known_error": "It was 4% from the measured density (root mean square) in 45 oxide glasses and dense films.", "g_per_cm3": 6.03}, "thermal_conductivity": {"method": "Calculated by the harmonic theory of Allen and Feldman, in r²SCAN+rVV10 without spin, by our plane-wave PAW DFT code. That relaxed each cell's atoms again at its volume, to 0.003 eV/Å, and found its force constants by perturbation theory, at 500 eV and Γ. They were interpolated to 4×4×4 wavevectors, with the long-ranged forces of the Born charges. A mode's diffusivity sums its couplings to the others by the heat flux, and we gave that sum's delta function a Gaussian's standard deviation of 1.2 meV, which is four spacings of the lower half of the modes. The modes have Bose–Einstein statistics, and the structure is frozen at every temperature. Anharmonicity, the long free paths of sound waves, any electrons' heat and a film's interfaces are left out.", "known_error": "It usually reads low, and it failed its check on films. For about 55 bulk oxide glasses at room temperature, it gave a median 0.8 of the measured value, and 0.65 to 1.1 for eight in ten. About a quarter of those were measured as diffusivities, which we multiplied by our own heat capacities. For 19 oxide and nitride films the median was 0.8 too, but that range was 0.5 to 1.6, and it predicted the changes between one laboratory's films no better than assuming none. In–Zn and In–Ga–Zn oxides read 0.45 to 0.75, and no oxide of Hf or Zr could be checked. Other temperatures are nearly unchecked, and the cold values can be much lower still, as Si₃N₄'s was at 100 K.", "numerical_tests": "In tests on three to fourteen oxide cells each, other k-points, a higher cutoff or HSE06 moved the value at 300 K by under 2%. Twice the atoms moved Al₂O₃'s by 2%, and SiO₂'s by −1 ± 8%. VASP's force constants, with our own sum, agreed within 3% in two cells.", "cautions": ["Some of these results are doubtful; see the notes after them."], "at_300_k_w_per_m_k": 0.944, "its_standard_error_over_the_cells": 0.01, "by_cell_at_300_k_w_per_m_k": {"1": 0.952, "2": 0.945, "3": 0.902, "4": 0.945, "5": 0.978, "6": 0.943}, "thermal_diffusivity_at_300_k_mm2_per_s": 0.369, "by_temperature_w_per_m_k": {"100 K": 0.417, "150 K": 0.61, "200 K": 0.757, "250 K": 0.865, "300 K": 0.944, "400 K": 1.05, "500 K": 1.1, "600 K": 1.14}, "notes_on_the_results": {"cautions": ["In cell 4, some interpolated modes away from Γ are imaginary, and are left out."]}}, "minimum_thermal_conductivity": {"method": "Cahill and Pohl's formula, for comparison, with the speeds of sound from Voigt's averages of VASP's r²SCAN+rVV10 elastic constants. For those a learned potential proposed how the ions follow a strain.", "known_error": "For about 75 oxides and nitrides, the value at 300 K was a median 1.0 times the measured one, and 0.7 to 1.6 for eight in ten. Such cells' Young's moduli average about a fifth under the measured ones, so the speeds are probably a tenth low.", "longitudinal_and_transverse_speeds_km_per_s": [5.17, 2.71], "at_300_k_w_per_m_k": 1.0, "at_high_temperature_w_per_m_k": 1.1}, "thermodynamics": {"method": "Our harmonic sums over the same r²SCAN+rVV10 modes of our DFT code, at constant volume.", "known_error": "They weren't checked against measurements. They leave out anharmonicity, expansion, the glass transition and the configurational entropy.", "heat_capacity_j_per_g_k": {"100 K": 0.162, "150 K": 0.254, "200 K": 0.328, "250 K": 0.383, "300 K": 0.425, "400 K": 0.478, "500 K": 0.509, "600 K": 0.528}, "vibrational_entropy_at_300_k_j_per_k_and_mole_of_atoms": 18.3, "zero_point_energy_mev_per_atom": 72.8}, "vibrations": {"method": "Our sums over the same harmonic r²SCAN+rVV10 modes and Allen–Feldman diffusivities of our DFT code, with the cells pooled. A participation ratio is 1 where all atoms share a mode's energy equally.", "known_error": "They weren't checked against measurements. In four cells of various glasses, VASP's wavenumbers agreed within about 5 cm⁻¹ (root mean square). So small a cell describes the lowest band poorly, and overstates a localised mode's participation ratio.", "columns": ["per cent of the modes", "their mean diffusivity in mm²/s", "per cent of the conductivity at 300 K", "their mean participation ratio at Γ", "per cent of the infrared intensity at Γ, by the Born charges of every cell"], "by_wavenumber_per_cm": {"0 to 100": [7.2, 0.601, 15.9, 0.21, 0.7], "100 to 200": [16.3, 0.386, 22.2, 0.33, 4.6], "200 to 300": [16.7, 0.361, 19.7, 0.44, 12.8], "300 to 400": [15.6, 0.346, 15.9, 0.43, 20.8], "400 to 500": [13.9, 0.31, 11.0, 0.39, 20.0], "500 to 600": [11.2, 0.295, 7.1, 0.33, 18.4], "600 to 700": [7.5, 0.312, 4.1, 0.29, 11.8], "700 to 800": [5.8, 0.327, 2.7, 0.28, 5.5], "800 to 900": [4.5, 0.253, 1.2, 0.17, 3.9], "900 to 1000": [1.2, 0.209, 0.2, 0.06, 1.4], "1000 to 1100": [0.1, 0.046, 0.0, 0.04, 0.1]}}, "dielectric_response": {"method": "Perturbation theory in r²SCAN+rVV10 by our DFT code, on a shifted 2×2×2 mesh, with the ions' part from the harmonic modes at Γ. One soft mode can dominate that part in a cell, so these are medians over every cell.", "known_error": "These weren't themselves checked against measurements. In 356 oxide cells both constants were a median 2% above those of a method in VASP, whose static constant erred by about 25% against measured oxides. That one was 1.6 to 1.8 times too high for five of nine films with much La or Zr, and only 0.4 to 0.6 of the four highest measured constants, those of Nb₂O₅, SrTa₂O₆, LaLuO₃ and a bismuth borate.", "electronic_dielectric_constant": 4.92, "static_dielectric_constant": 22.6, "mean_born_charges_e": {"Ge": 4.04, "Hf": 5.27, "O": -2.52, "Ti": 4.99}}, "run_times": ["r²SCAN+rVV10 relaxation, perturbation theory with a field and Allen–Feldman sums in our DFT code, 6 runs (99 to 102 atoms): 595 to 914 s each on 16 vCPUs (AMD EPYC)."]}